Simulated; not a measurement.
{"formula": "Ba2ZnB2S6", "space_group": "C2/m", "property": "band gap", "method": {"name": "HSE06, without phonons or spin–orbit coupling, but for the values that name the coupling", "program": "dft", "known_error": "In our tests on 150 semiconductors to which it gave 1 to 4 eV, HSE06 missed the measured gap by 0.3 eV on average, and was up to about 1 eV too narrow in ionic ones."}, "notes": ["HSE06's band edges were sought on its k-mesh, at points where the ground state's bands lie at or near their edges, and where its own levels pointed to a narrower gap. So a place that symmetry doesn't fix is usually taken from those bands, and is only rough.", "Coordinates of k are in the reciprocal axes of the conventional cell."], "values": {"band_gap_eV": 2.06, "gap_type": "indirect", "valence_top_at": "zone-boundary point k = (0, 0, 0.5)", "conduction_bottom_at": "near k = (0.29, 0, −0.22)", "least_direct_gap_eV": 2.1, "least_direct_gap_at": "near k = (0.12, 0, −0.18)", "band_gap_with_spin_orbit_eV": 2.06}, "structure": {"cell": {"a": 11.6, "b": 6.363, "c": 7.447, "beta": 115.45}, "sites": [["Ba", "4i", 0.1999, 0, 0.7003], ["Zn", "2a", 0, 0, 0], ["B", "4i", 0.4537, 0, 0.2274], ["S", "4i", 0.2869, 0, 0.171], ["S", "8j", 0.0444, 0.2536, 0.2702]], "relaxed_in": "r²SCAN", "starting_structure": "a calculated one from the Alexandria database"}, "ground_state": {"method": "r²SCAN", "program": "dft", "energy_above_hull_meV_per_atom": 91, "band_gap_eV": 1.43, "magnetic_order": "none"}, "notes_on_the_results": {"notes": ["Spin–orbit coupling doesn't change the gap in r²SCAN on this structure, and so is taken not to change HSE06's."]}, "run_times": {"this_property": ["HSE06 single point with band energies (11 atoms, 60 k-points, bands at 4 k-points): 13 s on 16 vCPUs (AMD EPYC).", "r²SCAN+SOC single point with band energies (11 atoms, 36 k-points, with a search for the band edges over many further k-points): 15 s on 16 vCPUs (AMD EPYC).", "Together these used 7.5 vCPU-minutes.", "Of these, the runs added for a study of the band edges with spin–orbit coupling (methods run: r²SCAN+SOC) used 4.0 vCPU-minutes.", "A calculation may also rest on runs that weren't added for it."]}}